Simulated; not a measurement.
{"formula": "Ca2Cu3AuGe4", "space_group": "P-4m2", "property": "plasma frequency and Fermi velocity", "method": {"name": "r²SCAN", "program": "The DFT code and BoltzTraP2 26.3.1", "known_error": "In our tests on 28 metals, its plasma frequencies missed the measured ones by 13% in the median and were mostly too high, most of all in the magnets Fe and FeSn, at 1.7 and 2.6 times the measured."}, "notes": ["BoltzTraP2 interpolated the bands from 288 irreducible k-points. The sums over the Fermi surface are at 300 K, without spin–orbit coupling. The plasma frequency is Drude's, unscreened. All electrons are taken to have one mean free path λ, which isn't calculated. Correlations that make electrons heavier are left out."], "structure": {"cell": {"a": 4.171, "c": 10.333}, "sites": [["Ca", "2g", 0, 0.5, 0.2509], ["Cu", "1a", 0, 0, 0], ["Cu", "2g", 0, 0.5, 0.6285], ["Au", "1b", 0.5, 0.5, 0], ["Ge", "1c", 0.5, 0.5, 0.5], ["Ge", "1d", 0, 0, 0.5], ["Ge", "2g", 0, 0.5, 0.8577]], "relaxed_in": "r²SCAN", "starting_structure": "a calculated one from the Alexandria database"}, "values": {"plasma_frequency_eV": 5.58, "rms_fermi_velocity_1e5_m_per_s": 7.91, "resistivity_times_mean_free_path_1e-16_ohm_m2": 12.9, "lowest_plasma_frequency_eV": 4.98, "highest_plasma_frequency_eV": 5.86, "resistivity_times_mean_free_path_along_best_axis_1e-16_ohm_m2": 11.8, "resistivity_times_mean_free_path_along_worst_axis_1e-16_ohm_m2": 16.2}, "ground_state": {"method": "r²SCAN", "program": "dft", "energy_above_hull_meV_per_atom": 59, "magnetic_order": "none"}, "notes_on_the_results": {"notes": ["The plasma frequency is 5.86 eV in the ab plane and 4.98 along c, with a root mean square of 5.58. On their own k-mesh, these sums have 0.34 states per eV and atom at the Fermi level.", "The resistivity times λ is 11.8 × 10⁻¹⁶ Ω m² in the ab plane and 16.2 along c, with a harmonic mean of 12.9."]}, "run_times": {"this_property": ["r²SCAN single point with band energies (10 atoms, 256 k-points, bands at 50 k-points): 27 s on 4 vCPUs (AMD EPYC).", "r²SCAN single point with band energies, 4 runs (10 atoms, 256 k-points): from 14 s (bands at 126 k-points) to 26 s (bands at 320 k-points) on 16 vCPUs (AMD EPYC), summing to 83 s.", "BoltzTraP2, band interpolation and Boltzmann transport, 3 runs (10 atoms, 6 bands): from 7 s (50 irreducible k-points) to 8 s (288 irreducible k-points) on 4 vCPUs (AMD EPYC), summing to 22 s.", "Together these used 25 vCPU-minutes."]}}